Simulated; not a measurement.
{"formula": "Zr2TiZn2", "space_group": "Cmmm", "property": "plasma frequency and Fermi velocity", "method": {"name": "r²SCAN", "program": "The DFT code and BoltzTraP2 26.3.1", "known_error": "In our tests on 28 metals, its plasma frequencies missed the measured ones by 13% in the median and were mostly too high, most of all in the magnets Fe and FeSn, at 1.7 and 2.6 times the measured."}, "notes": ["BoltzTraP2 interpolated the bands from 826 irreducible k-points. The sums over the Fermi surface are at 300 K, without spin–orbit coupling, averaged over magnetic domains. The plasma frequency is Drude's, unscreened. All electrons are taken to have one mean free path λ, which isn't calculated. Correlations that make electrons heavier are left out.", "These are the figures of the magnetic order that is given, and can change much with that order.", "The remaining notes are on the crystal's structure and ground state.", "r²SCAN can give a metal moments that are too large, or that the real one lacks, and can choose the wrong order."], "values": {"plasma_frequency_eV": 2.6, "rms_fermi_velocity_1e5_m_per_s": 2.31, "resistivity_times_mean_free_path_1e-16_ohm_m2": 17.8, "lowest_plasma_frequency_eV": 2.38, "highest_plasma_frequency_eV": 2.95, "resistivity_times_mean_free_path_along_best_axis_1e-16_ohm_m2": 14.3, "resistivity_times_mean_free_path_along_worst_axis_1e-16_ohm_m2": 21.0}, "structure": {"cell": {"a": 4.123, "b": 13.994, "c": 3.261}, "sites": [["Zr", "4i", 0, 0.1174, 0], ["Ti", "2c", 0.5, 0, 0.5], ["Zn", "4j", 0, 0.2998, 0.5]], "relaxed_in": "r²SCAN", "starting_structure": "a calculated one from the Alexandria database"}, "ground_state": {"method": "r²SCAN", "program": "dft", "energy_above_hull_meV_per_atom": 80, "magnetic_order": "antiferromagnetic"}, "notes_on_the_results": {"notes": ["The plasma frequency is 2.95 eV along a, 2.42 along c and 2.38 along b, with a root mean square of 2.60. On their own k-mesh, these sums have 0.91 states per eV and atom at the Fermi level.", "The resistivity times λ is 14.3 × 10⁻¹⁶ Ω m² along a, 19.7 along c and 21.0 along b, with a harmonic mean of 17.8."]}, "run_times": {"this_property": ["r²SCAN single point with band energies, 5 runs (10 atoms, 480 k-points, spin-polarised): from 24 s (bands at 115 k-points) to 46 s (bands at 320 k-points) on 16 vCPUs, summing to 3.0 min.", "BoltzTraP2, band interpolation and Boltzmann transport, 3 runs (10 atoms): from 5 s (16 bands, 115 irreducible k-points) to 7 s (18 bands, 826 irreducible k-points) on 4 vCPUs (AMD EPYC), summing to 17 s.", "Together these used 48 vCPU-minutes."]}}